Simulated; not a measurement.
{"formula": "Ba2MgO3", "space_group": "C2/c", "property": "infrared spectrum", "method": {"name": "r²SCAN, from the harmonic vibrations at Γ and the Born charges", "program": "dft", "known_error": "In our tests of r²SCAN on 200 measured infrared and Raman lines of 41 crystals, half of the frequencies were within 1.6% and nine in ten within 7%, soft ones worst, but no intensity was compared with a measurement."}, "notes": ["By symmetry, the optical modes are 17Ag + 19Bg, seen in Raman spectra alone; and 16Au + 17Bu, seen in infrared spectra alone.", "Only a few kinds of bond are examined in naming a mode's motion, so it may also stretch others.", "The lines are at their harmonic, transverse frequencies. Stability away from Γ wasn't calculated. Intensities are areas, averaged over directions and for a mole of the formula as it's written. A relative one has the largest as 100, and is null where symmetry forbids the line. Brackets give the direction of the field that is absorbed. Only the main shares of the kinetic energy are given.", "The remaining notes are on the crystal's structure and ground state.", "The gap in r²SCAN is typically 20 to 30% too narrow, by our tests."], "caution": "Some of these results are doubtful; see the notes after them.", "structure": {"cell": {"a": 5.905, "b": 11.415, "c": 12.616, "beta": 93}, "sites": [["Ba", "8f", 0.2358, 0.2054, 0.3496], ["Ba", "8f", 0.2417, 0.1064, 0.9247], ["Mg", "8f", 0.2342, 0.4992, 0.8342], ["O", "4e", 0, 0.002, 0.25], ["O", "4e", 0, 0.413, 0.25], ["O", "8f", 0.1758, 0.3319, 0.8677], ["O", "8f", 0.2214, 0.0973, 0.5368]], "relaxed_in": "r²SCAN", "starting_structure": "a calculated one from the Materials Project"}, "values": {"infrared_active_lines": 33, "strongest_line_cm-1": 484, "its_intensity_km_per_mol": 489, "total_intensity_km_per_mol": 3706, "highest_polar_longitudinal_frequency_cm-1": 682, "lines": [{"frequency_cm-1": 54, "symmetry": "Bg", "relative_intensity": null, "raman_active": true, "kinetic_energy": "Ba 85%"}, {"frequency_cm-1": 58, "symmetry": "Bu (⊥ b)", "relative_intensity": 0, "raman_active": false, "kinetic_energy": "Ba 93%"}, {"frequency_cm-1": 65, "symmetry": "Au (∥ b)", "relative_intensity": 0, "raman_active": false, "kinetic_energy": "Ba 96%"}, {"frequency_cm-1": 71, "symmetry": "Ag", "relative_intensity": null, "raman_active": true, "kinetic_energy": "Ba 91%"}, {"frequency_cm-1": 79, "symmetry": "Ag", "relative_intensity": null, "raman_active": true, "kinetic_energy": "Ba 94%"}, {"frequency_cm-1": 84, "symmetry": "Bg", "relative_intensity": null, "raman_active": true, "kinetic_energy": "Ba 97%"}, {"frequency_cm-1": 86, "symmetry": "Ag", "relative_intensity": null, "raman_active": true, "kinetic_energy": "Ba 86%"}, {"frequency_cm-1": 87, "symmetry": "Au (∥ b)", "relative_intensity": 0, "raman_active": false, "kinetic_energy": "Ba 98%"}, {"frequency_cm-1": 88, "symmetry": "Bg", "relative_intensity": null, "raman_active": true, "kinetic_energy": "Ba 96%"}, {"frequency_cm-1": 88, "symmetry": "Bu (⊥ b)", "relative_intensity": 8, "raman_active": false, "kinetic_energy": "Ba 88%"}, {"frequency_cm-1": 97, "symmetry": "Bu (⊥ b)", "relative_intensity": 2, "raman_active": false, "kinetic_energy": "Ba 91%"}, {"frequency_cm-1": 103, "symmetry": "Bg", "relative_intensity": null, "raman_active": true, "kinetic_energy": "Ba 99%"}, {"frequency_cm-1": 105, "symmetry": "Ag", "relative_intensity": null, "raman_active": true, "kinetic_energy": "Ba 95%"}, {"frequency_cm-1": 109, "symmetry": "Au (∥ b)", "relative_intensity": 2, "raman_active": false, "kinetic_energy": "Ba 91%"}, {"frequency_cm-1": 111, "symmetry": "Bg", "relative_intensity": null, "raman_active": true, "kinetic_energy": "Ba 95%"}, {"frequency_cm-1": 115, "symmetry": "Au (∥ b)", "relative_intensity": 1, "raman_active": false, "kinetic_energy": "Ba 90%"}, {"frequency_cm-1": 119, "symmetry": "Bu (⊥ b)", "relative_intensity": 3, "raman_active": false, "kinetic_energy": "Ba 95%"}, {"frequency_cm-1": 119, "symmetry": "Au (∥ b)", "relative_intensity": 0, "raman_active": false, "kinetic_energy": "Ba 96%"}, {"frequency_cm-1": 122, "symmetry": "Ag", "relative_intensity": null, "raman_active": true, "kinetic_energy": "Ba 85%"}, {"frequency_cm-1": 127, "symmetry": "Bg", "relative_intensity": null, "raman_active": true, "kinetic_energy": "Ba 90%"}, {"frequency_cm-1": 130, "symmetry": "Bu (⊥ b)", "relative_intensity": 97, "raman_active": false, "kinetic_energy": "O 62%, Ba 23%"}, {"frequency_cm-1": 133, "symmetry": "Ag", "relative_intensity": null, "raman_active": true, "kinetic_energy": "Ba 96%"}, {"frequency_cm-1": 148, "symmetry": "Bg", "relative_intensity": null, "raman_active": true, "kinetic_energy": "O 63%, Mg 29%"}, {"frequency_cm-1": 149, "symmetry": "Au (∥ b)", "relative_intensity": 81, "raman_active": false, "kinetic_energy": "O 66%, Ba 19%"}, {"frequency_cm-1": 151, "symmetry": "Bu (⊥ b)", "relative_intensity": 52, "raman_active": false, "kinetic_energy": "O 69%, Ba 22%"}, {"frequency_cm-1": 153, "symmetry": "Ag", "relative_intensity": null, "raman_active": true, "kinetic_energy": "O 65%, Ba 28%"}, {"frequency_cm-1": 162, "symmetry": "Bg", "relative_intensity": null, "raman_active": true, "kinetic_energy": "O 87%"}, {"frequency_cm-1": 173, "symmetry": "Au (∥ b)", "relative_intensity": 0, "raman_active": false, "kinetic_energy": "O 86%"}, {"frequency_cm-1": 174, "symmetry": "Ag", "relative_intensity": null, "raman_active": true, "kinetic_energy": "O 79%"}, {"frequency_cm-1": 187, "symmetry": "Bu (⊥ b)", "relative_intensity": 69, "raman_active": false, "kinetic_energy": "O 76%"}, {"frequency_cm-1": 197, "symmetry": "Bg", "relative_intensity": null, "raman_active": true, "kinetic_energy": "O 92%"}, {"frequency_cm-1": 202, "symmetry": "Au (∥ b)", "relative_intensity": 3, "raman_active": false, "kinetic_energy": "O 92%"}, {"frequency_cm-1": 209, "symmetry": "Ag", "relative_intensity": null, "raman_active": true, "kinetic_energy": "O 87%"}, {"frequency_cm-1": 212, "symmetry": "Bu (⊥ b)", "relative_intensity": 12, "raman_active": false, "kinetic_energy": "O 73%, Mg 19%"}, {"frequency_cm-1": 217, "symmetry": "Bu (⊥ b)", "relative_intensity": 7, "raman_active": false, "kinetic_energy": "O 93%"}, {"frequency_cm-1": 223, "symmetry": "Bg", "relative_intensity": null, "raman_active": true, "kinetic_energy": "O 61%, Mg 32%"}, {"frequency_cm-1": 225, "symmetry": "Au (∥ b)", "relative_intensity": 33, "raman_active": false, "kinetic_energy": "O 91%"}, {"frequency_cm-1": 241, "symmetry": "Ag", "relative_intensity": null, "raman_active": true, "kinetic_energy": "O 92%"}, {"frequency_cm-1": 244, "symmetry": "Bg", "relative_intensity": null, "raman_active": true, "kinetic_energy": "O 74%, Mg 23%"}, {"frequency_cm-1": 259, "symmetry": "Bg", "relative_intensity": null, "raman_active": true, "kinetic_energy": "O 80%, Mg 19%"}, {"frequency_cm-1": 273, "symmetry": "Ag", "relative_intensity": null, "raman_active": true, "kinetic_energy": "O 84%"}, {"frequency_cm-1": 283, "symmetry": "Au (∥ b)", "relative_intensity": 0, "raman_active": false, "kinetic_energy": "O 93%"}, {"frequency_cm-1": 285, "symmetry": "Bu (⊥ b)", "relative_intensity": 15, "raman_active": false, "kinetic_energy": "O 78%, Mg 21%"}, {"frequency_cm-1": 295, "symmetry": "Ag", "relative_intensity": null, "raman_active": true, "kinetic_energy": "O 87%"}, {"frequency_cm-1": 298, "symmetry": "Bg", "relative_intensity": null, "raman_active": true, "kinetic_energy": "O 70%, Mg 28%"}, {"frequency_cm-1": 302, "symmetry": "Bu (⊥ b)", "relative_intensity": 50, "raman_active": false, "kinetic_energy": "O 67%, Mg 32%"}, {"frequency_cm-1": 324, "symmetry": "Bu (⊥ b)", "relative_intensity": 37, "raman_active": false, "kinetic_energy": "O 63%, Mg 36%"}, {"frequency_cm-1": 328, "symmetry": "Au (∥ b)", "relative_intensity": 0, "raman_active": false, "kinetic_energy": "O 66%, Mg 32%"}, {"frequency_cm-1": 342, "symmetry": "Bg", "relative_intensity": null, "raman_active": true, "kinetic_energy": "O 73%, Mg 27%"}, {"frequency_cm-1": 343, "symmetry": "Au (∥ b)", "relative_intensity": 11, "raman_active": false, "kinetic_energy": "O 66%, Mg 29%"}, {"frequency_cm-1": 365, "symmetry": "Ag", "relative_intensity": null, "raman_active": true, "kinetic_energy": "O 79%, Mg 19%"}, {"frequency_cm-1": 376, "symmetry": "Bu (⊥ b)", "relative_intensity": 5, "raman_active": false, "kinetic_energy": "O 77%, Mg 22%"}, {"frequency_cm-1": 394, "symmetry": "Ag", "relative_intensity": null, "raman_active": true, "kinetic_energy": "O 57%, Mg 42%"}, {"frequency_cm-1": 398, "symmetry": "Au (∥ b)", "relative_intensity": 9, "raman_active": false, "kinetic_energy": "O 52%, Mg 47%"}, {"frequency_cm-1": 405, "symmetry": "Bg", "relative_intensity": null, "raman_active": true, "kinetic_energy": "O 95%"}, {"frequency_cm-1": 442, "symmetry": "Ag", "relative_intensity": null, "raman_active": true, "kinetic_energy": "Mg 73%, O 26%", "motion": "stretches Mg–O"}, {"frequency_cm-1": 444, "symmetry": "Au (∥ b)", "relative_intensity": 9, "raman_active": false, "kinetic_energy": "Mg 67%, O 32%", "motion": "stretches Mg–O"}, {"frequency_cm-1": 471, "symmetry": "Bu (⊥ b)", "relative_intensity": 34, "raman_active": false, "kinetic_energy": "O 74%, Mg 26%", "motion": "stretches Mg–O"}, {"frequency_cm-1": 478, "symmetry": "Bg", "relative_intensity": null, "raman_active": true, "kinetic_energy": "O 63%, Mg 37%", "motion": "stretches Mg–O"}, {"frequency_cm-1": 484, "symmetry": "Au (∥ b)", "relative_intensity": 100, "raman_active": false, "kinetic_energy": "O 51%, Mg 49%", "motion": "stretches Mg–O"}, {"frequency_cm-1": 484, "symmetry": "Bu (⊥ b)", "relative_intensity": 49, "raman_active": false, "kinetic_energy": "O 57%, Mg 43%", "motion": "stretches Mg–O"}, {"frequency_cm-1": 484, "symmetry": "Ag", "relative_intensity": null, "raman_active": true, "kinetic_energy": "Mg 53%, O 47%", "motion": "stretches Mg–O"}, {"frequency_cm-1": 500, "symmetry": "Bg", "relative_intensity": null, "raman_active": true, "kinetic_energy": "O 70%, Mg 29%", "motion": "stretches Mg–O"}, {"frequency_cm-1": 502, "symmetry": "Ag", "relative_intensity": null, "raman_active": true, "kinetic_energy": "O 58%, Mg 42%", "motion": "stretches Mg–O"}, {"frequency_cm-1": 547, "symmetry": "Au (∥ b)", "relative_intensity": 5, "raman_active": false, "kinetic_energy": "O 66%, Mg 32%", "motion": "stretches Mg–O"}, {"frequency_cm-1": 557, "symmetry": "Bu (⊥ b)", "relative_intensity": 27, "raman_active": false, "kinetic_energy": "O 76%, Mg 24%", "motion": "stretches Mg–O"}, {"frequency_cm-1": 566, "symmetry": "Bg", "relative_intensity": null, "raman_active": true, "kinetic_energy": "O 70%, Mg 30%", "motion": "stretches Mg–O"}, {"frequency_cm-1": 656, "symmetry": "Bu (⊥ b)", "relative_intensity": 35, "raman_active": false, "kinetic_energy": "O 81%, Mg 19%", "motion": "stretches Mg–O"}, {"frequency_cm-1": 667, "symmetry": "Bg", "relative_intensity": null, "raman_active": true, "kinetic_energy": "O 78%, Mg 22%", "motion": "stretches Mg–O"}]}, "ground_state": {"method": "r²SCAN", "program": "dft", "energy_above_hull_meV_per_atom": 31, "magnetic_order": "none"}, "notes_on_the_results": {"notes": ["The second strongest line, at 130 cm⁻¹, is 97% as strong as the strongest, so a small error could make them change places.", "The Born charges, as means over directions and each element's atoms, are 2.63 for Ba, 1.77 for Mg and −2.34 for O."]}, "run_times": {"this_property": ["r²SCAN DFPT Γ-point phonons, permittivity and Born charges with their ground state (24 atoms, 24 k-points, further k-points of its own for the field's response): 2.1 min on 4 vCPUs (AMD EPYC 9R45)."]}}